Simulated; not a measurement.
{"formula": "NdZnSn", "space_group": "P6_3/mmc", "property": "electric field gradients and quadrupole couplings", "method": {"name": "r²SCAN", "program": "our DFT code", "known_error": "In our tests on 74 crystals, 83 quadrupole couplings of various elements lay typically 10% from the measured ones, and within 25% four times in five, though small ones can be far off."}, "notes": ["The gradients are for atoms at rest. Vzz is the tensor's principal value of largest size. A coupling is the size of eQVzz/h, for the isotope's tabulated quadrupole moment Q (Stone, IAEA, INDC(NDS)-0833, 2021). A site's number counts its element's sites in the structure's order.", "Spin–orbit coupling is left out, which can move the gradients at and beside Sn. In our tests it moved some heavy elements' by next to nothing, and Bi's in Bi₂Se₃ by over half.", "In our tests on five metals of lanthanides with 4f in the core, each relaxed in both codes, our DFT code's and VASP's gradients at atoms other than the lanthanide and Pt differed by up to a quarter, and small ones and their asymmetries by more.", "Any hyperfine field from the 4f moments of Nd is left out.", "The remaining notes are on the crystal's structure and ground state.", "Nd is calculated as trivalent, with its 4f electrons held in the core, so their moment and levels are left out. Its PAW file is pslibrary's, regenerated with an added f projector that was set by agreement with VASP.", "The ground state's values with spin–orbit coupling are our DFT code's without it, plus the changes that VASP finds in r²SCAN, since our DFT code can't add it with our PAW files that hold 4f electrons in the core."], "caution": "Some of these results are doubtful; see the notes after them.", "values": {"sites": {"Nd1": {"Vzz_1e21_V_per_m2": null}, "Nd2": {"Vzz_1e21_V_per_m2": null}, "Zn": {"Vzz_1e21_V_per_m2": 2.01, "asymmetry": 0.0, "Vzz_axis": "along c", "isotope": "67Zn", "quadrupole_coupling_size_MHz": 5.94, "highest_NQR_line_MHz": 1.78}, "Sn": {"Vzz_1e21_V_per_m2": -5.08, "asymmetry": 0.0}}}, "structure": {"cell": {"a": 4.525, "c": 16.768}, "sites": [["Nd", "2a", 0, 0, 0], ["Nd", "2b", 0, 0, 0.25], ["Zn", "4f", "1/3", "2/3", 0.1571], ["Sn", "4f", "1/3", "2/3", 0.6164]], "relaxed_in": "r²SCAN", "starting_structure": "a calculated one from the Materials Project"}, "ground_state": {"method": "r²SCAN", "program": "our DFT code", "energy_above_hull_meV_per_atom": 0, "magnetic_order_without_4f_moments": "none"}, "notes_on_the_results": {"notes": ["In 10²¹ V/m², Vzz comes out as +0.14 (asymmetry 0.00) at Nd1 and +1.96 (asymmetry 0.00) at Nd2. That isn't given as a value, since the 4f electrons are frozen as a round shell, which leaves out their own gradient.", "At Sn, a coarser mesh of k-points may change the gradient by up to a quarter, or by 0.04 × 10²¹ V/m² where it is small."]}, "run_times": {"this_property": ["Our DFT code, r²SCAN single point with electric field gradients (12 atoms, 784 k-points): 13 s on 16 vCPUs (AMD EPYC).", "Our DFT code, r²SCAN single point with electric field gradients (12 atoms, 363 k-points): 20 s on 4 vCPUs (AMD EPYC).", "Together these used 4.8 vCPU-minutes."]}}